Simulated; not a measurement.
{"formula": "Ba5AuIn4", "space_group": "P4/mmm", "property": "Bader charges", "method": {"name": "r²SCAN, with Bader's analysis of the density", "program": "our DFT code", "known_error": "In our tests on over 100 crystals, our DFT code's and VASP's mean charges of an element differed by 0.01 e in the median, and by about 0.3 e at most, in perchlorates, where our DFT code's match a calculation with all the electrons."}, "notes": ["Sites are numbered by element in the order of the structure's list, and are given only where an element's atoms differ by 0.05 e or more.", "A Bader charge is not an oxidation state: in a salt it's usually smaller, and in an alloy it also counts how the atoms share the space.", "Our own script averages the atoms' charges, and gives any maximum of the density on a bond between two like atoms of a non-metal or metalloid to those atoms.", "Electrons between the atoms, as in an electride, count as an atom's unless the density has a maximum there.", "The values leave out spin–orbit coupling."], "values": {"mean_charges_e": {"Ba": 1.13, "Au": -1.27, "In": -1.1}, "charges_of_unlike_sites_e": {"Ba1": 1.12, "Ba2": 1.1, "Ba3": 1.17}, "mean_basin_volumes_Å3": {"Ba": 30.6, "Au": 39.9, "In": 44.8}}, "structure": {"cell": {"a": 4.194, "c": 21.146}, "sites": [["Ba", "1a", 0, 0, 0], ["Ba", "2g", 0, 0, 0.2047], ["Ba", "2g", 0, 0, 0.4085], ["Au", "1d", 0.5, 0.5, 0.5], ["In", "2h", 0.5, 0.5, 0.1051], ["In", "2h", 0.5, 0.5, 0.3046]], "relaxed_in": "r²SCAN", "starting_structure": "a calculated one from the Alexandria database"}, "ground_state": {"method": "r²SCAN", "program": "our DFT code", "energy_above_hull_meV_per_atom": 63, "magnetic_order": "none"}, "run_times": {"this_property": ["Our DFT code, r²SCAN single point with Bader charges (10 atoms, 288 k-points): 42 s on 4 vCPUs (AMD EPYC)."]}}